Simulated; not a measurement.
{"formula": "MnUF6·3H2O", "space_group": "C2/c", "property": "effective masses", "method": {"name": "r²SCAN+U without spin–orbit coupling or phonons, as the bare bands' conductivity masses, averaged over each edge's carriers at 300 K", "program": "The DFT code and BoltzTraP2 26.3.1"}, "notes": ["A carrier's mass is the harmonic mean over directions.", "The distance to the next band is the least at one k-point, among the states within 0.1 eV of the edge.", "A density-of-states mass is that of one band with both spins which would hold as many carriers.", "The moments are held in their order, which a real crystal may have lost at 300 K. Another order, even of nearly the same energy, can halve or double a heavy mass.", "Values are capped at 50 mₑ. A heavier mass is only rough, and the interpolation's noise can make it far too light.", "These masses can depend strongly on the U, and with the same U two codes differed by a quarter in one of our tests. Real carriers in such a crystal may hop as small polarons, which are left out.", "In reality an actinide's 5f bands are much changed by spin–orbit coupling and by correlation, which are left out, so the figures for any edge that is made of them are only a rough guide.", "Coordinates of k are in the reciprocal axes of the conventional cell.", "The remaining notes are on the crystal's structure and ground state.", "The ground state's moments on uranium are the spins alone, without the orbital moments that spin–orbit coupling brings. The real moments on uranium, and their order, may be quite different, or they may vanish.", "In our tests on five chlorides and bromides, the gap in r²SCAN with a U was up to 1.5 eV too narrow. We have tested no fluoride, whose gap may be several eV too narrow.", "With spin–orbit coupling a gap in r²SCAN+U is usually too narrow, so it needn't be nearer the real one than the gap without.", "r²SCAN+U can choose the wrong magnetic order, or give one to a crystal that really has none."], "caution": "Some of these results are doubtful; see the notes after them.", "structure": {"cell": {"a": 12.261, "b": 6.976, "c": 8.084, "beta": 92.8}, "sites": [["Mn", "4c", 0.25, 0.25, 0], ["U", "4e", 0, 0.0205, 0.25], ["O", "4e", 0, 0.3804, 0.25], ["O", "8f", 0.1763, 0.4715, 0.5735], ["H", "8f", 0.056, 0.4594, 0.2024], ["H", "8f", 0.1394, 0.3669, 0.5135], ["H", "8f", 0.227, 0.4091, 0.6538], ["F", "8f", 0.0716, 0.1299, 0.5057], ["F", "8f", 0.1148, 0.2124, 0.8368], ["F", "8f", 0.1703, 0.1442, 0.2048]], "relaxed_in": "r²SCAN+U (U = 1.7 eV on Mn and 1 eV on uranium)", "starting_structure": "a measured one from the Crystallography Open Database"}, "values": {"electron_mass_mₑ": "over 50", "electron_masses_by_direction_mₑ": {"at 20° from the normal to the ab plane": "over 50", "at 20° from a": "over 50", "along b": "over 50"}, "electron_density_of_states_mass_mₑ": 24, "effective_density_of_conduction_states_at_300_K_per_cm3": 2.9e+21, "conduction_bottom_at": "zone-boundary point k = (0.5, 0.5, −0.5)", "distance_to_the_next_conduction_band_of_its_spin_eV": 0.0, "distance_to_the_conduction_bottom_of_the_other_spin_eV": 1.03, "hole_mass_mₑ": 24, "hole_masses_by_direction_mₑ": {"at 5° from the normal to the ab plane": 11, "at 5° from a": "over 50", "along b": "over 50"}, "hole_density_of_states_mass_mₑ": 11, "effective_density_of_valence_states_at_300_K_per_cm3": 9.7e+20, "valence_top_at": "near k = (0, 0.43, 0)", "distance_to_the_next_valence_band_of_its_spin_eV": 0.0, "distance_to_the_valence_top_of_the_other_spin_eV": 2.68}, "ground_state": {"method": "r²SCAN+U", "program": "dft", "energy_above_hull_meV_per_atom": 0, "magnetic_order": "ferromagnetic"}, "notes_on_the_results": {"notes": ["The conduction band comes within 0.02 eV of its bottom at Γ too.", "Electrons, whose edge lies at the zone-boundary point k = (0.5, 0.5, −0.5): 52 mₑ at 20° from the normal to the ab plane, 120 at 20° from a and 190 along b, with a harmonic mean of 91. Their band comes within 0.02 eV of that edge at Γ, where the gap counts as direct. Their density-of-states mass, that of one band with both spins which would hold as many carriers as all their valleys do, is 23.6 mₑ. At the edge's own wavevector, the next band of its spin lies 0.03 eV higher. Among the states within 0.1 eV of the edge, that vertical distance falls to zero. The other spin's edge lies about 1.03 eV higher.", "The valence band comes within 0.02 eV of its top at Γ too.", "Holes, whose edge lies at a point near k = (0, 0.43, 0): 11.2 mₑ at 5° from the normal to the ab plane, 58 at 5° from a and 60 along b, with a harmonic mean of 24.2. Their band comes within 0.02 eV of that edge at Γ, where the gap counts as direct. Their density-of-states mass, that of one band with both spins which would hold as many carriers as all their valleys do, is 11.5 mₑ. At the edge's own wavevector, the next band of its spin lies 0.12 eV lower. Among the states within 0.1 eV of the edge, that vertical distance falls to zero. The other spin's edge lies about 2.68 eV lower.", "HSE06 puts a band edge in another valley, so the masses may differ from these.", "The gap of these bands, 1.90 eV, is well under HSE06's, 3.54, so their edges may be other states than the real ones, or have other shapes."], "on_the_method": {"known_error": "We have no test on magnets or on bands as narrow as its electrons' and holes', whose masses depend strongly on the functional and the U, and whose real carriers often hop as small polarons."}}, "run_times": {"this_property": ["r²SCAN+U single point with band energies, 6 runs (34 atoms, 192 k-points, spin-polarised): from 77 s (bands at 19 k-points) to 5.2 min (bands at 320 k-points) on 16 vCPUs (AMD EPYC), summing to 15 min.", "BoltzTraP2, band interpolation and Boltzmann transport (34 atoms, 8 bands, 181 irreducible k-points): 4 s on 4 vCPUs (Intel Xeon).", "Together these used 4.1 vCPU-hours."]}}